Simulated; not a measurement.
{"formula": "Fe2ZnC", "space_group": "R3m", "property": "magnetocrystalline anisotropy and orbital moments", "method": {"name": "r²SCAN with spin–orbit coupling, in the projected form, by second variation, summed by tetrahedra", "program": "dft", "known_error": "On 20 ferromagnetic metals in our tests, given their measured structures and orders, it had the measured easy direction for 16 and the anisotropy constant within a factor of two for 10, but another order can reverse its sign. r²SCAN has no unique form for spins that can tilt. On 60 random magnets with small cells, in the DFT code but with smearing, older PAW data and coarser k-meshes, the spin–orbit part in its multicollinear form, which we trust less, differed from the projected form's by a median of 21%, and had the other sign for 6. In the projected form, second variation came within 10% of self-consistent runs for 56 of the 58 of those that had both."}, "notes": ["The anisotropy is for 0 K, and includes the dipolar energy. We haven't tested the orbital moments against measurements.", "An element's sites are numbered as they come in the structure.", "The remaining notes are on the crystal's structure and ground state.", "r²SCAN puts the magnetic metals Cr, Fe and Co too low in energy beside many of their compounds, so one that has been made can seem unstable, most of all where that element is among its competing phases.", "r²SCAN can give a metal moments that are too large, or that the real one lacks, and can choose the wrong order."], "structure": {"cell": {"a": 2.78, "c": 18.79}, "sites": [["Fe", "3a", 0, 0, 0], ["Fe", "3a", 0, 0, 0.2223], ["Zn", "3a", 0, 0, 0.4443], ["C", "3a", 0, 0, 0.6113]], "relaxed_in": "r²SCAN", "starting_structure": "a calculated one from the Alexandria database"}, "values": {"anisotropy_constant_MJ_per_m3": -0.6, "anisotropy_energy_meV_per_magnetic_atom": -0.078, "easy_plane_at_right_angles_to": "c", "direction_is_clear_of_the_k_point_error": true, "field_that_turns_it_out_of_the_plane_T": 1.7, "spin_magnetisation_T": 0.88, "orbital_moments_μB": {"spins along c": {"Fe1": 0.015, "Fe2": 0.014}, "spins along a": {"Fe1": 0.025, "Fe2": 0.025}}}, "ground_state": {"method": "r²SCAN", "program": "dft", "energy_above_hull_meV_per_atom": 179, "magnetic_order": "ferromagnetic"}, "notes_on_the_results": {"notes": ["Spin–orbit coupling is added to the collinear state by second variation. In r²SCAN the spin moments within atomic spheres are Fe1 1.63, Fe2 1.59, Zn −0.06, C −0.10 μB.", "The spins lie in the plane at right angles to c. Along c they cost 0.078 meV per magnetic atom more, so K = −0.60 MJ/m³.", "In meV per magnetic atom, the energy along a less that along c is made of −0.062 from spin–orbit coupling in second variation with smearing, +0.001 from removing the smearing and −0.017 from the dipolar fields between the atoms (without a sample's shape). Half the change in each element's spin–orbit energy is Fe −0.064, Zn +0.002, C +0.000. That splits what two elements cause together equally between them, and would add up to the first part if second order were exact.", "Orbital moments are means over a site's atoms, projected on orthogonalised (Löwdin) atomic orbitals, in second variation, and positive where parallel to the atom's spin.", "As a magnet it has no easy axis, and so no magnetic hardness.", "The dipolar part is summed over the spin density of the run without spin–orbit coupling. It leaves out each atom's field on itself, taking an atom to be all the points that lie nearest to it. With touching spheres as the atoms, it would be −0.015 meV per magnetic atom, in place of −0.017.", "In its projected form, r²SCAN sees the spin density only along the direction that is being tested, so a tilt of the spins away from that direction has no exchange field.", "The finest k-mesh has 7,744 points. The directions' energies are summed on it by tetrahedra, which have no smearing but converge more slowly with the k-mesh. The density, the spin and orbital moments and the elements' shares have a Gaussian smearing of 0.1 eV. The PAW data and the cutoff, of 561 eV, are the defaults of the DFT code."]}, "run_times": {"this_property": ["r²SCAN single point (4 atoms, 968 k-points, spin-polarised): 22 s on 4 vCPUs (Intel Xeon).", "NumPy and SciPy, dipolar sum over the spin density: 2 s on 4 vCPUs (Intel Xeon).", "r²SCAN single point with force-theorem magnetic anisotropy, continued from the converged state, 2 runs (4 atoms, 968 k-points, spin-polarised): 48 s and 2.8 min (7,744-point k-mesh for the non-self-consistent bands) on 4 vCPUs (Intel Xeon).", "Together these used 16 vCPU-minutes."]}}